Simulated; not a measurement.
{"formula": "BaH2", "space_group": "Pnma", "property": "relaxed structure and ground state", "method": {"name": "rVV10", "program": "VASP 6.6.1", "in_general": "The crystal is relaxed with density functional theory in VASP, a plane-wave PAW code, using rVV10, a nonlocal van der Waals functional, with spin. DFT starts from a learned potential's guess (PET-MAD or PET-OMat) where that lies near the starting structure, and from the starting structure too where the guess goes far. A few collinear magnetic orders are tried wherever a moment survives, and the relaxation keeps the starting symmetry unless such an order lowers it. All this is at 0 K, for perfectly ordered crystals, without zero-point energy, spin–orbit coupling or a Hubbard U. VASP gives the energies, forces and stresses, and our own optimiser moves the atoms and the cell, with the stress corrected for the finite cutoff."}, "structure": {"cell": {"a": 6.791, "b": 4.134, "c": 7.853}, "sites": [["Ba", "4c", 0.24, 0.25, 0.1136], ["H", "4c", 0.3549, 0.25, 0.429], ["H", "4c", 0.4705, 0.25, 0.8197]], "relaxed_in": "rVV10", "starting_structure": "a measured one from the Crystallography Open Database", "before_relaxation": {"space_group": "Pnma", "cell": {"a": 6.792, "b": 4.168, "c": 7.858}, "sites": [["Ba", "4c", 0.2397, 0.25, 0.1114], ["H", "4c", 0.354, 0.25, 0.4135], ["H", "4c", 0.457, 0.25, 0.826]]}}, "values": {"volume_Å3_per_atom": 18.37, "density_g_per_cm3": 4.2, "formation_energy_eV_per_atom": -0.596, "band_gap_eV": 2.86, "least_direct_gap_eV": 3.37, "magnetic_order": "none"}, "measured": ["Measured at an unlisted temperature: a = 6.792 Å, b = 4.168 Å and c = 7.858 Å (Zeitschrift für Kristallographie 209, 458, 1994; COD 8103886). The relaxed volume is 0.9% smaller. In the measured cell, the relaxed fractional coordinates put every atom but H within 0.02 Å of its measured place, and every H within 0.13 Å. A measured place of H is often rough, above all where it was found with X-rays, which hardly see H and put it too near the atom that it is bonded to."], "notes_on_the_results": {"notes": ["Relaxed BaH₂: space group Pnma, 12 atoms in the primitive cell, 18.37 Å³ per atom, 4.20 g/cm³", "Neighbours: Ba has 9 H at 2.60 to 2.99 Å. H1 has 4 Ba (1 at 2.60, 2 at 2.61 and 1 at 2.64 Å). H2 has 5 Ba (1 at 2.79, 2 at 2.90 and 2 at 2.99 Å).", "Formation energy: −0.596 eV per atom, from bcc Ba (space group Im-3m) and H₂ molecules.", "Magnetism: no moments survive from a start with parallel spins.", "Band gap (rVV10): 2.86 eV, indirect, from a point near k = (0.3, 0, 0) to a point near k = (0.4, 0.33, 0). The least direct gap is 3.37 eV, at a point near k = (0.4, 0.33, 0). Here k is in the reciprocal axes of the conventional cell."]}, "run_times": {"this_calculation": ["VASP, rVV10 single point, 2 runs (12 atoms): 58 s (24 k-points, spin-polarised, light settings) and 84 s (90 k-points) on 16 vCPUs (Intel Xeon).", "The learned potential PET-OMat, finite-difference Hessian to precondition DFT's relaxation (12 atoms): 9 s on 4 vCPUs (AMD EPYC).", "VASP, rVV10 relaxation (12 atoms, 24 k-points, 4 steps): 87 s on 16 vCPUs (AMD EPYC).", "VASP, rVV10 single point with band energies (12 atoms, 54 k-points, bands at 136 k-points): 2.6 min on 16 vCPUs (Intel Xeon).", "Together these used 1.7 vCPU-hours."]}}